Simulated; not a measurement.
{"formula": "Ge3As2Se6", "space_group": "R-3m", "property": "surface energy and band edges", "of": {"face": "(0 1 -1 8)", "termination": "half a plane of Ge, with Se at 0.31 Å, Ge at 0.61 Å, Se at 0.94 Å and As at 1.20 Å beneath it as cut"}, "method": {"name": "r²SCAN+rVV10 on a slab", "program": "dft", "known_error": "In our r²SCAN tests on ten faces, ionisation energies were 0.8 eV too low on average and up to 1.7 (MgO and ZnO), and seven faces' affinities 0.4 eV off on average and up to 1.2; the surface energy is untested."}, "notes": ["Layers, chains or molecules can stay where the learned potential left them, with forces under the limit, so the outer atoms' moves are unsure.", "The cut leaves half of one plane on each side, and a face that ends in a whole plane can have very different values.", "The cut breaks 8.6 Ge–Se (2.75 to 2.79 Å) and 4.9 As–Se (2.63 to 2.84 Å) bonds per nm², for the two new faces together.", "The slab is bare and stoichiometric. A learned potential (PET-OMat) chose its cut and starting positions, from which r²SCAN+rVV10 relaxed it, with its middle held. A reconstruction may have been missed."], "caution": "Some of these results are doubtful; see the notes after them.", "values": {"surface_energy_J_per_m2": 0.31, "ionisation_energy_eV": 4.66, "electron_affinity_eV": 4.27, "gap_at_face_eV": 0.39, "tensile_surface_stress_averaged_over_directions_N_per_m": -0.5, "outer_atoms_move_out_from_slab_middle_A": {"Ge": -0.18}}, "structure": {"cell": {"a": 3.868, "c": 57.085}, "sites": [["Ge", "3a", 0, 0, 0], ["Ge", "6c", 0, 0, 0.2751], ["As", "6c", 0, 0, 0.4504], ["Se", "6c", 0, 0, 0.0863], ["Se", "6c", 0, 0, 0.1919], ["Se", "6c", 0, 0, 0.3621]], "relaxed_in": "r²SCAN+rVV10", "starting_structure": "a calculated one from the Alexandria database", "slab": {"atoms": 132, "thickness_A": 18.2, "surface_cell": {"a": 7.74, "b": 21.02, "gamma": 90.0}}}, "ground_state": {"method": "r²SCAN+rVV10", "program": "dft", "energy_above_hull_meV_per_atom": 112, "magnetic_order": "none"}, "notes_on_the_results": {"notes": ["Relaxed in a learned potential, the crystal itself gains a little by distorting, which may have lowered this surface energy by up to 0.02 J/m².", "HSE06 wasn't run on this slab, and so gives no band edges, but it gives the crystal a gap of 0.57 eV.", "Another cut of this face gives 0.33 J/m².", "The remaining notes are on the crystal's structure and ground state.", "In r²SCAN+rVV10, a gap as narrow as this crystal's is often half the real one, or less."]}, "run_times": {"this_property": ["The learned potential PET-OMat, first guess at the structure, which DFT may not use (11 atoms): 9 s on 4 vCPUs (Intel Xeon).", "The learned potential PET-OMat, screening and relaxations of candidate slabs, 3 runs (at most 128 atoms): from 1.8 min (1 face) to 5.6 min (15 faces) on 16 vCPUs (AMD EPYC), summing to 9.3 min.", "r²SCAN+rVV10 relaxation in a fixed cell (11 atoms, 36 k-points, cell with vacuum, 4 steps): 17 s on 4 vCPUs (AMD EPYC).", "r²SCAN+rVV10 relaxation in a fixed cell, 7 runs (cell with vacuum): from 12 s (22 atoms, 36 k-points, 4 steps) to 3.9 min (132 atoms, 6 k-points, 7 steps) on 16 vCPUs (AMD EPYC), summing to 11 min.", "r²SCAN+rVV10 single point, 5 runs (11 atoms): from 7 s (25 k-points, cell with vacuum) to 45 s (128 k-points) on 4 vCPUs, summing to 1.8 min.", "r²SCAN+rVV10 single point, 10 runs: from 11 s (22 atoms, 64 k-points, cell with vacuum) to 3.6 min (132 atoms, 8 k-points, cell with vacuum) on 16 vCPUs (AMD EPYC), summing to 11 min.", "r²SCAN+rVV10 single point with band energies, 4 runs (cell with vacuum): from 14 s (22 atoms, 64 k-points, bands at 16 k-points) to 6.5 min (132 atoms, 8 k-points, bands at 10 k-points) on 16 vCPUs (AMD EPYC), summing to 11 min.", "r²SCAN+rVV10 single point with band energies, 2 runs (11 atoms, bands at 1 k-point): 9 s (64 k-points) and 9 s (100 k-points) on 4 vCPUs (AMD EPYC).", "HSE06 single point with band energies (11 atoms, 64 k-points, bands at 6 k-points): 40 s on 16 vCPUs (AMD EPYC).", "HSE06 single point, 3 runs (cell with vacuum): from 15 s (11 atoms, 25 k-points) to 3.1 min (44 atoms, 5 k-points) on 16 vCPUs (AMD EPYC), summing to 6.2 min.", "Together these used 13 vCPU-hours.", "These runs were for 4 cuts of its faces together."]}}